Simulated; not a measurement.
{"formula": "Ca3As2P", "space_group": "P-62m", "property": "Raman spectrum", "method": {"name": "harmonic modes at Γ, from force constants by displacements in r²SCAN+rVV10, and Born charges and Raman tensors by perturbation theory in r²SCAN, with Placzek's formula for a powder's areas at 532 nm and 300 K, off resonance", "program": "The DFT code, with our own scripts for the modes, their symmetries and their areas", "known_error": "In our tests on 40 insulators, half of 110 measured Raman lines were met within 1.4%, and nine in ten within 7%."}, "notes": ["Strongest means of largest area. Widths aren't calculated, and a narrow line may stand taller.", "Only a few kinds of bond are examined in naming a mode's motion, so it may also stretch others.", "Polar modes are given at their transverse frequencies, with only the Raman area that is scattered within about 15 cm⁻¹ of those. Their longitudinal and oblique waves scatter at other frequencies, and are left out of the lines, the total and the shares.", "Stability away from Γ wasn't calculated."], "caution": "Some of these results are doubtful; see the notes after them.", "structure": {"cell": {"a": 7.751, "c": 5.824}, "sites": [["Ca", "3f", 0.3063, 0, 0], ["Ca", "3g", 0.6519, 0, 0.5], ["As", "4h", "1/3", "2/3", 0.2181], ["P", "2e", 0, 0, 0.3051]], "relaxed_in": "r²SCAN+rVV10", "starting_structure": "a calculated one, made by putting other elements into a structure from the Materials Project or the Crystallography Open Database and relaxing it with the learned potential PET-OMat"}, "values": {"lines_allowed_by_symmetry": 15, "strongest_line_cm-1": null, "strongest_line_percent_of_area": null, "strongest_line_efficiency_1e-9_per_cm_per_sr": null, "total_efficiency_1e-9_per_cm_per_sr": null, "lines": [{"frequency_cm-1": 114, "symmetry": "E″", "area_percent_of_strongest": null, "kinetic_energy_and_motion": "As 92%; turns As₂ groups"}, {"frequency_cm-1": 124, "symmetry": "E″", "area_percent_of_strongest": null, "kinetic_energy_and_motion": "As 87%; turns As₂ groups"}, {"frequency_cm-1": 125, "symmetry": "E′", "area_percent_of_strongest": null, "kinetic_energy_and_motion": "As 78%, Ca 22%; shifts As₂ groups"}, {"frequency_cm-1": 154, "symmetry": "E′", "area_percent_of_strongest": null, "kinetic_energy_and_motion": "Ca 54%, P 25%, As 21%"}, {"frequency_cm-1": 157, "symmetry": "A1′", "area_percent_of_strongest": null, "kinetic_energy_and_motion": "Ca 85%"}, {"frequency_cm-1": 165, "symmetry": "E″", "area_percent_of_strongest": null, "kinetic_energy_and_motion": "Ca 80%, P 18%"}, {"frequency_cm-1": 177, "symmetry": "E″", "area_percent_of_strongest": null, "kinetic_energy_and_motion": "Ca 83%, As 17%"}, {"frequency_cm-1": 187, "symmetry": "E′", "area_percent_of_strongest": null, "kinetic_energy_and_motion": "Ca 95%"}, {"frequency_cm-1": 209, "symmetry": "E′", "area_percent_of_strongest": null, "kinetic_energy_and_motion": "Ca 75%, As 25%"}, {"frequency_cm-1": 209, "symmetry": "E″", "area_percent_of_strongest": null, "kinetic_energy_and_motion": "P 81%, Ca 17%; turns P₂ groups"}, {"frequency_cm-1": 218, "symmetry": "E′", "area_percent_of_strongest": null, "kinetic_energy_and_motion": "Ca 77%, As 23%"}, {"frequency_cm-1": 226, "symmetry": "A1′", "area_percent_of_strongest": null, "kinetic_energy_and_motion": "As 86%; stretches As–As"}, {"frequency_cm-1": 239, "symmetry": "A1′", "area_percent_of_strongest": null, "kinetic_energy_and_motion": "Ca 100%"}, {"frequency_cm-1": 251, "symmetry": "E′", "area_percent_of_strongest": null, "kinetic_energy_and_motion": "P 64%, Ca 36%; shifts P₂ groups"}, {"frequency_cm-1": 411, "symmetry": "A1′", "area_percent_of_strongest": null, "kinetic_energy_and_motion": "P 98%; stretches P–P"}], "optical_modes_by_where_symmetry_allows_them": {"Raman": "4A1′ + 5E″", "infrared": "3A2″", "Raman and infrared": "6E′", "neither Raman nor infrared": "A1″ + 3A2′"}, "mean_electronic_permittivity": 8.49}, "ground_state": {"method": "r²SCAN+rVV10", "program": "dft", "energy_above_hull_meV_per_atom": 0, "magnetic_order": "none"}, "notes_on_the_results": {"notes": ["In r²SCAN+rVV10 the crystal has almost no gap, so any laser would be in resonance. So the lines' areas are unsettled, and nothing that rests on them counts as a value.", "By the unsettled areas, the line of largest area, at 226 cm⁻¹ and of symmetry A1′, has an efficiency of 110559 × 10⁻⁹ per cm and steradian, and 78% of the area of all the transverse lines. Together, they have 142270 × 10⁻⁹ per cm and steradian.", "In the vibration at 226 cm⁻¹, with the largest move of an atom taken as 0.1 Å, the first-order changes of length include +0.02 Å for P–P (2.27 Å long), −0.20 Å for As–As (2.54 Å long), −0.04 to +0.02 Å for Ca–P (2.93 to 2.97 Å long, and changing most at 2.93) and −0.06 to +0.07 Å for Ca–As (2.98 to 3.01 Å long, and changing most at 3.01).", "For the three strongest lines by the unsettled areas, the sites with at least 15% of the kinetic energy are: As (86%) in the A1′ line at 226 cm⁻¹; Ca2 (46%) and Ca1 (39%) in the A1′ line at 157 cm⁻¹; As (92%) in the E″ line at 114 cm⁻¹. An element's sites are numbered in the structure's order.", "With a least direct gap of only 1.34 eV in r²SCAN+rVV10, the Raman strengths are rough, and in our test a gap of 1.2 eV gave ZnO the wrong strongest line. They grow fast as a gap narrows, so any error in the gap shows in them, and a laser of 2.33 eV that is near the real gap, or above it, gives other strengths, by resonance.", "The remaining notes are on the crystal's structure and ground state.", "In r²SCAN+rVV10, a gap as narrow as this crystal's is often half the real one, or less."]}, "run_times": {"this_property": ["r²SCAN+rVV10 finite-difference Γ-point phonons with their ground state (12 atoms, 96 k-points): 50 s on 16 vCPUs (AMD EPYC).", "r²SCAN DFPT permittivity and Born charges with their ground state (12 atoms, 96 k-points, 1,400-point k-mesh for the density and further k-points of its own for the field's response): 3.0 min on 16 vCPUs (AMD EPYC).", "r²SCAN DFPT Raman tensors and χ⁽²⁾ with their ground state (12 atoms, 36 k-points, 2,160-point k-mesh for the density and further k-points of its own for the field's response): 16 min on 16 vCPUs (AMD EPYC).", "Together these used 5.2 vCPU-hours."]}}